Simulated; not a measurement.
{"formula": "Zn4Ga5Al2", "space_group": "Immm", "property": "optical response and colour of a metal", "method": {"name": "r²SCAN", "program": "dft", "known_error": "In our tests on 21 metals, its reflectance near 633 nm missed the measured one by 4 percentage points in the median, but by 19 to 28 in copper, TiN and AuAl₂, and in an earlier test by 38 in VN."}, "notes": ["The spectrum is that of independent particles, without local fields or spin–orbit coupling. The free electrons' damping isn't calculated, but taken as 0.1 eV. The transitions between bands are smeared by 0.1 eV, and their lifetimes, which would smooth peaks and dips, are left out.", "A reflectance is a flat surface's at normal incidence, and the colour is that of its mirror reflection in daylight. They and ε are means over polarisations. The film is free-standing and has that mean ε, and the sunlight is AM1.5G. The sphere is far smaller than the wavelength, and a value for a range is a mean over photon energy.", "The lowest plasmon is taken as the first energy at which ε₁ rises through zero with an ε₂ under 2, or under 5 if that zero is sharp. The strongest peak of energy loss can lie far higher. Over 8 eV ε₁ often grazes zero, so the plasmon can be many eV wide, and another zero could have counted. Its energy hasn't been tested against measurement."], "structure": {"cell": {"a": 3.268, "b": 8.081, "c": 13.996}, "sites": [["Zn", "4g", 0, 0.2653, 0], ["Zn", "4i", 0, 0, 0.4146], ["Ga", "2b", 0, 0.5, 0.5], ["Ga", "8l", 0, 0.3326, 0.1947], ["Al", "4i", 0, 0, 0.1542]], "relaxed_in": "r²SCAN", "starting_structure": "a calculated one from the Alexandria database"}, "values": {"unscreened_plasma_energy_of_free_electrons_eV": 7.39, "least_unscreened_plasma_energy_over_polarisations_eV": 5.67, "polarisation_of_plasmon_and_onset": "along a", "lowest_plasmon_eV": 13.49, "interband_onset_eV": null, "reflectance_percent": {"450 nm": 87, "550 nm": 86, "633 nm": 85, "650 nm": 85}, "permittivity_at_633_nm": {"ε1": -47, "ε2": 37}, "interband_ε2": {"0.5 eV": 228, "0.75 eV": 133, "1 eV": 88, "1.25 eV": 86, "1.5 eV": 58, "2 eV": 34, "3 eV": 9.3, "5 eV": 1.7}, "plasmonic_quality_−ε1/ε2_at_633_nm": 1.3, "colour_CIELAB": {"L*": 94, "a*": 0, "b*": -1, "C*": 1}, "sunlight_absorbed_by_an_opaque_piece_percent": 14, "daylight_through_a_10_nm_film_percent": 8, "width_of_hyperbolic_range_eV": 0.0, "absorption_of_a_small_sphere_in_water_um2_per_um3": {"400 to 700 nm": 3.6, "700 to 1350 nm": 1.2}, "mean_interband_ε2_from_800_to_2500_nm": 108}, "ground_state": {"method": "r²SCAN", "program": "dft", "energy_above_hull_meV_per_atom": 122, "magnetic_order": "none"}, "notes_on_the_results": {"notes": ["The free electrons' plasma energy is 7.39 eV (9.5 along a, 6.4 along b and 5.7 along c). The plasmon is given for light polarised along a, where the crystal conducts best. With the transitions between bands, the lowest plasmon lies at 13.49 eV, where that polarisation's ε₁ rises through zero and ε₂, with the free electrons' part, is 0.29.", "For light polarised along a, the ε₂ of the transitions between bands is already over 1 at 0.3 eV, the lowest energy that is looked at, so no onset is given. A clear window, in which it stays under 1 just above the plasmon, is looked for only where the plasmon lies under 5 eV.", "At 633 nm, depending on the polarisation, it reflects 91% along a, 82% along b and 84% along c, a contrast of 9 points.", "The absorption of a small sphere of it in water has no strong, clear peak between 0.5 and 5 eV, but rises to 38 μm² per μm³ by 5 eV. The sphere's plasmon needs ε₁ near −3.5 and a small ε₂.", "From 0.93 eV to 1.19 eV, ε₁ is negative for one polarisation and positive for another. But to count as hyperbolic it has to be larger in size than ε₂ in both, and no such range is 0.05 eV wide. Within that stretch it comes nearest at 1.08 eV, where ε is −132 + 79i along a, −61 + 78i along b and 14 + 109i along c."]}, "run_times": {"this_property": ["r²SCAN single point with independent-particle optics (11 atoms, 320 k-points, 160-point k-mesh for the optics, 119 bands, k·p interpolation between the k-points): 2.9 min on 4 vCPUs (Intel Xeon)."]}}